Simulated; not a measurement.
{"film": "amorphous In–Ga–Zn oxide (In:Ga:Zn = 1:3:6)", "defect": "one added H", "method": "Plane-wave PAW DFT in VASP 6.6.1, with the potentials In_d, Ga_d_GW, Zn, O and H, at 450 eV, in a periodic amorphous cell of about 72 metal atoms, made self-consistent at the one k-point (¼, ¼, ¼). Each run begins with a rough one in PBEsol, which in a charged cell gives a BRMIX warning, as it starts from neutral atoms. Every run is a single point at a structure that r²SCAN relaxed in our DFT code, in a cell that a learned potential had quenched. A defect's structure is a minimum from a search about one site. It needn't be the lowest there, nor its charge the stable one. The cell has one defect for about 100 O, and a uniform background cancels any charge. Its O are matched to the perfect film's by the least movement, which also names any vacant site, and a distance from the defect is from the nearest of that site and its H. r²SCAN and LAK are meta-GGAs, and HSE06 is a screened hybrid. A shift is a core electron's binding energy, as XPS sees it, less its element's mean in the perfect cell. An initial-state shift has no hole, and is that of the depth of r²SCAN's 1s level, for the metals too. A shift with the hole comes from the cost in total energy of taking an electron from one atom's O 1s, In 3d, Ga 2p or Zn 2p shell and out of the cell, while the valence electrons relax, without spin, and the atoms and the other core electrons are held. That cost less the 1s level's depth is set against its mean over eight O, or two atoms of that metal, drawn at random from the perfect cell, and the difference is added to the initial-state shift. A defect's cell is aligned with the perfect one on the levels of the half of the atoms that lie furthest from the defect. The atoms described are any hydroxyl's O, the nearest metal to any H on metal and, where electrons are trapped, the nearby metal or pair of metals whose spheres gain most s electrons in r²SCAN. Beside an H, those must also match the metals that hold the electrons in our DFT code. If that leaves no O or no metal, the most changed one is added, which is that within 4 Å whose 1s level the defect moves most, up or down. In, Ga and Zn count as bonded to O within 2.65, 2.35 and 2.5 Å, and to H within 2.45, 2.2 and 2.25, and H to O within 1.3.", "film's_making": "The film is modelled by 8 cubic, periodic and stoichiometric cells of 154 atoms, with no surface and no hydrogen of their own. A learned potential cooled each from a melt, at 10 K/ps from 1,900 to 700 K, at no pressure. r²SCAN relaxed the cells to zero pressure, though a cube keeps a shear stress of about 1 GPa, and aged them: it put a vacancy (neutral, and +2) or a proton at each O, or a hydride beside each metal atom, relaxed, undid that and relaxed again, and kept any form that was over 0.04 eV lower with no O–O or metal–metal bond. A wider search can still find lower ones. A sputtered or ALD film isn't made so, and its structure may differ.", "known_errors": "An initial-state shift can have the wrong sign beside a defect: in our first 450 or so defects, r²SCAN's hole added 0.4 to 1.0 eV at a hydroxyl, and took 0.3 to 1.0 eV from a metal with trapped electrons, 0.2 ± 0.1 from a hydride's metal and 0.1 ± 0.2 from an O beside a vacancy. Beside a charged defect that was alone, with no free carriers, the shifts would be roughly 0.2 eV higher for each positive charge and lower for each negative one, which can be 100% of them, and that isn't added. The few drawn atoms leave the zero of the shifts with a hole unsure by about 0.04 eV, or 8% of a shift of 0.5 eV. In five defects' cells, a cutoff of 600 eV or four k-points moved r²SCAN's shifts by at most 0.01 eV, or 2% of their mean size. Between gases, such shifts were within about 5% of those of PySCF with all electrons, though each metal had only two or three gases. No larger cell was tried, and no second code has repeated a film.", "lab_check": "Against hydroxyls' measured O 1s shifts in eight crystalline hydroxides and oxyhydroxides, r²SCAN's were 14% (0.16 eV) off on average, mostly too small, which passes our bar of 25%. LAK's and HSE06's were 12% off. In amorphous InGaZnO₄, ZnGa₂O₄ and ZnAl₂O₄, seven separations of O 1s from a metal's line, less the same in that metal's own oxide, were 92% (0.23 eV) off in r²SCAN, which misses that bar, though the sources themselves scatter by 0.1 to 0.3 eV. The shifts of metal–metal bonds in GaSe and InSe had the right sign and were 33% too small, but are too few for a test. No shift at a vacancy or a hydride was checked.", "series": "XPS shifts: added H atoms in amorphous In–Ga–Zn oxide (In:Ga:Zn = 1:3:6)", "cell": {"name": "cell 8, site 103", "atoms_with_no_defect": "In7 Ga21 Zn42 O84", "side_Å": 12.48, "film's_density_g/cm³": 5.44}, "charge": "+1", "hydrogen_is": "a hydroxyl", "atoms_within_4_Å_of_the_defect_or_described_below,_by_their_numbers_in_this_cell,_xyz_in_Å": "H 154: 0.00 0.00 0.00; O 100: -0.61 0.73 -0.24; O 102: 1.23 -1.15 1.02; Zn 53: 0.58 2.28 -0.14; Zn 31: -1.91 0.66 1.27; Zn 59: -0.38 -2.11 1.55; Ga 16: 2.12 -1.69 -0.51; O 111: -2.09 -1.30 1.37; Zn 33: -1.15 1.15 -2.34; O 103: 2.64 -0.22 -1.45; O 152: 2.49 1.95 0.45; O 121: 0.96 -2.86 -1.25; O 71: 0.34 2.77 1.84; O 134: 0.37 0.69 -3.32; Ga 17: 1.99 2.00 2.20; Ga 19: 2.00 -0.15 -3.16; O 106: -1.82 2.83 -1.64; O 138: 1.53 0.64 3.36; In 4: 2.24 -1.30 2.87; O 149: -2.18 1.20 3.00; Zn 40: 3.84 0.83 -0.32; O 122: -3.83 0.87 0.41; O 73: -3.01 0.46 -2.58; O 114: 1.25 3.51 -1.42", "about_this_form": ["The film doesn't go back once this defect is undone, so its changes include a lasting rearrangement."], "atoms": [{"line": "O 1s of atom 100", "is": "a hydroxyl's O", "neighbours_(and_how_many_O_each_metal_has)": "Zn at 1.96 Å (4 O), Zn at 2.00 Å (4 O), Zn at 2.21 Å (4 O); H at 0.979 Å", "from_the_defect_Å": 0.98, "in_the_perfect_film": "Zn at 1.86 Å (4 O), Zn at 1.87 Å (4 O), Zn at 1.93 Å (4 O)", "moved_from_there_Å": 0.13, "initial-state_shift_in_r²SCAN_eV": 1.17, "of_which_the_change_from_the_perfect_film_eV": 1.82, "shift_with_the_hole_eV": {"r²SCAN": 1.82, "LAK": 1.94, "HSE06": 1.86}}, {"line": "Zn 2p of atom 53", "is": "the most changed metal within 4 Å", "neighbours": "O at 1.90, 1.96, 2.03 and 2.06 Å; nearest metal Ga at 2.75 Å", "from_the_defect_Å": 2.36, "in_the_perfect_film": "O at 1.86, 1.95, 1.96 and 2.25 Å; nearest metal Ga at 2.75 Å", "moved_from_there_Å": 0.35, "initial-state_shift_in_r²SCAN_eV": 0.14, "of_which_the_change_from_the_perfect_film_eV": 0.37, "shift_with_the_hole_eV": {"r²SCAN": 0.26, "LAK": 0.29, "HSE06": 0.3}}], "other_atoms_within_4_Å": {"columns": "the atom (and its neighbours), its distance from the defect in Å, its initial-state shift in r²SCAN, and the change in that from the perfect film, in eV", "rows": ["O 102 (InGaZn) 1.97 0.08 0.27", "Zn 31 (4 O) 2.39 -0.06 0.29", "Zn 59 (4 O) 2.65 -0.03 0.07", "Ga 16 (4 O) 2.76 -0.39 0.08", "O 111 (InZn3) 2.82 -0.17 0.17", "Zn 33 (4 O) 2.85 0.05 0.35", "O 103 (Ga2Zn) 3.02 0.07 -0.07", "O 152 (GaZn3, was GaZn2) 3.19 -0.30 0.18", "O 121 (Ga2Zn) 3.27 -0.02 0.05", "O 71 (Ga2Zn2) 3.35 0.08 0.13", "O 134 (GaZn2, was GaZn3) 3.41 -0.30 -0.70", "Ga 17 (4 O) 3.58 0.17 0.16", "Ga 19 (4 O) 3.74 -0.24 -0.32", "O 106 (GaZn2) 3.74 -0.18 0.40", "O 138 (InGa2) 3.75 0.25 0.06", "In 4 (5 O) 3.86 0.26 0.18", "O 149 (Zn3) 3.90 -0.79 0.04", "Zn 40 (4 O) 3.94 -0.06 0.09", "O 122 (InGaZn2) 3.95 0.39 0.24", "O 73 (GaZn2) 3.99 -0.15 0.11", "O 114 (Zn4) 3.99 0.10 -0.07"]}, "initial-state_shifts_in_r²SCAN_of_the_cell's_83_O_other_than_a_hydroxyl's": {"mean_change_from_the_perfect_film_of_the_13_within_4_Å_eV": 0.06, "greatest_eV": {"here": 1.17, "at_the_same_sites_in_the_perfect_film": 1.15}, "number_over_+0.8_eV": {"here": 2, "at_the_same_sites_in_the_perfect_film": 1}}, "rough_addition_to_the_shifts_beside_the_defect_if_it_were_alone,_with_no_background_or_free_carriers,_as_a_point_charge_in_the_film's_calculated_static_permittivity_eV": 0.23, "mean_seconds_for_one_hole_on_16_vCPUs,_with_the_last_two_starting_from_r²SCAN's_orbitals": {"the start in PBEsol": 188, "r²SCAN": 264, "LAK": 374, "HSE06": 2085}, "run_times": ["r²SCAN ground state, with core levels and field gradients, in VASP, 2 runs (154 to 155 atoms): 494 to 511 s each on 16 vCPUs (AMD EPYC).", "single points with a core hole in r²SCAN, then LAK, then HSE06, in VASP, 2 runs (155 atoms): 2,852 to 2,973 s each on 16 vCPUs (AMD EPYC, Intel Xeon).", "LAK ground state, with core levels and field gradients, in VASP (155 atoms): 1,072 s on 16 vCPUs (Intel Xeon).", "HSE06 ground state, with core levels and field gradients, in VASP (155 atoms): 3,415 s on 16 vCPUs (AMD EPYC)."]}